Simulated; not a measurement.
{"formula": "Ca2LaYSe4", "space_group": "P2/m", "property": "relaxed structure and formation energy", "method": {"name": "r²SCAN+rVV10", "program": "dft"}, "notes": ["A learned potential took the relaxation's first steps, and DFT finished it. No distortion of lower symmetry was looked for, except any that an order of spins or orbitals brings, so the crystal may be unstable against one.", "The hull is built from a list of measured and predicted phases of these elements, in the same method. Most of those were relaxed by a learned potential and then loosely by DFT, which in a few left the potential's cell as it was.", "In our tests the cohesive energies of 22 transition metals missed by 0.4 eV per atom on average, and a compound carries its elements' errors in proportion.", "The states at the Fermi level are averaged over about 0.1 eV.", "A label such as Ca1 counts that element's sites, in the structure's order.", "Through its 6 Se, Ca1 shares edges with 6 Ca, 4 La and 2 Y, and corners with 6 Y. Through its 6 Se, Ca2 shares edges with 6 Ca, 2 La and 4 Y, and corners with 6 La. Through its 6 Se, La shares edges with 6 Ca, 2 La and 4 Y, and corners with 6 Ca. Through its 6 Se, Y shares edges with 6 Ca, 4 La and 2 Y, and corners with 6 Ca.", "The formation energy is relative to fcc Ca, double hcp La, hcp Y (ferromagnetic in r²SCAN+rVV10, unlike the real metal; the moments lower that metal by about 40 meV per Y atom) and trigonal Se.", "Our list of phases has no other structure of this formula, so none was compared."], "structure": {"cell": {"a": 7.2, "b": 4.146, "c": 7.287, "beta": 109.16}, "sites": [["Ca", "1a", 0, 0, 0], ["Ca", "1e", 0.5, 0.5, 0], ["La", "1f", 0, 0.5, 0.5], ["Y", "1g", 0.5, 0, 0.5], ["Se", "2m", 0.262, 0, 0.7579], ["Se", "2n", 0.2584, 0.5, 0.2491]], "relaxed_in": "r²SCAN+rVV10", "before_relaxation": {"source": "a calculated one from the Alexandria database", "space_group": "P2/m", "cell": {"a": 7.246, "b": 4.178, "c": 7.348, "beta": 109.12}, "sites": [["Ca", "1a", 0, 0, 0], ["Ca", "1e", 0.5, 0.5, 0], ["La", "1f", 0, 0.5, 0.5], ["Y", "1g", 0.5, 0, 0.5], ["Se", "2m", 0.2609, 0, 0.7565], ["Se", "2n", 0.258, 0.5, 0.2498]]}}, "values": {"formation_energy_eV_per_atom": -2.204, "energy_above_hull_meV_per_atom": 46, "cohesive_energy_eV_per_atom": 5.18, "band_gap_eV": 0.0, "states_at_fermi_level_per_eV_per_atom": 0.4, "unenhanced_sommerfeld_coefficient_mJ_per_K2_per_mol_of_atoms": 0.93, "density_g_per_cm3": 5.04, "volume_Å3_per_atom": 25.69, "magnetic_order": "none", "dimensions_of_bonding": 3, "is_polar": false, "nearest_neighbours_Å": {"Ca–Se": 2.89, "Y–Se": 2.93, "La–Se": 3.01}, "neighbours": {"Ca1": "6 Se (4 at 2.97 and 2 at 2.98 Å) [CaSe₆ octahedron]", "Ca2": "6 Se (4 at 2.89 and 2 at 2.90 Å) [CaSe₆ octahedron]", "La": "6 Se at 3.01 Å [LaSe₆ octahedron]", "Y": "6 Se at 2.93 Å [YSe₆ octahedron]", "Se1": "3 Ca (2 at 2.89 and 1 at 2.98 Å), 1 Y at 2.93 Å and 2 La at 3.01 Å", "Se2": "3 Ca (1 at 2.90 and 2 at 2.97 Å), 2 Y at 2.93 Å and 1 La at 3.01 Å"}, "lowest_mixture_of_other_formulas": [{"formula": "CaSe", "space_group": "Fm-3m", "share_of_atoms": 0.5, "formation_energy_eV_per_atom": -2.337, "structure_is_from": "the Materials Project"}, {"formula": "LaYSe2", "space_group": "R-3m", "share_of_atoms": 0.5, "formation_energy_eV_per_atom": -2.164, "structure_is_by_analogy": true}], "energy_above_that_mixture_meV_per_atom": 46}, "notes_on_the_results": {"notes": ["No lower state came from starting with parallel or opposed spins."], "on_the_method": {"known_error": "On compounds with a large volume per atom in our tests, it missed measured formation enthalpies by 0.06 eV per atom and volumes by 1.7% on average. Its competing phases and elements may have used any of our builds. Put on one zero, their energies agreed within 0.13 meV per atom in nine of ten, but about one magnetic run in fifty ended in another state."}}, "run_times": {"relaxation_and_ground_state": ["The learned potential PET-MAD, first guess at the structure, which DFT may not use (8 atoms): 9 s on 4 vCPUs (AMD EPYC).", "r²SCAN+rVV10 single point, 4 runs (8 atoms): from 12 s (144 k-points, light settings) to 16 s (200 k-points, light settings) on 4 vCPUs (AMD EPYC), summing to 57 s.", "r²SCAN+rVV10 single point, 8 runs: from 7 s (8 atoms, 144 k-points, spin-polarised, light settings) to 16 s (16 atoms, 100 k-points, spin-polarised, light settings) on 16 vCPUs (AMD EPYC), summing to 86 s.", "r²SCAN+rVV10 relaxation (8 atoms, 200 k-points, 4 steps): 11 s on 16 vCPUs (AMD EPYC).", "r²SCAN+rVV10 single point with band energies (8 atoms, 240 k-points, bands at 324 k-points): 15 s on 16 vCPUs (AMD EPYC).", "Together these used 34 vCPU-minutes."]}}